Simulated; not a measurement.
{"title": "PF₃ breaking its P–F bond, on bare rutile SnO₂(110)", "sort": "an etchant's dissociation", "process": "chemical etching, by neutral molecules or atoms in a vacuum, with no ions, light or solvent", "equation": "the surface + PF₃(g) → F (on 1 Sn) + PF₂ (on 1 O and 1 Sn)", "notation": "A star marks an atom that is bound to the rest of the solid, a dot a dangling bond, and (g) one molecule or atom in the gas.", "surface": "bare rutile SnO₂(110).", "molecules": ["PF₃, phosphorus trifluoride"], "series": [{"series": "A molecule breaks one of its bonds on a bare surface (the surface: bare rutile SnO₂(110))", "what_changes": "the etchant", "here": "PF₃"}, {"series": "A molecule breaks one of its bonds on a bare surface (the etchant: PF₃)", "what_changes": "the surface and its site", "here": "bare rutile SnO₂(110)"}], "method": {"slab": "The slab was cut from the bulk crystal, with 4 trilayers, of which the lowest 2 are held. Its back is bare and relaxed. For this record DFT relaxed all but the 72 held atoms of the slab's 144 (Sn₄₈O₉₆), in a periodic cell of 11.71 by 11.71 Å at 70° (1.29 nm²) that is 30 Å high. The cell's sides and the held atoms' places were set beforehand, with our DFT code, another plane-wave PAW code.", "dft": "Plane-wave PAW DFT in VASP 6.6.1, with a cutoff of 500 eV, the Γ point alone, Gaussian smearing of 0.01 eV and a dipole correction. Each gas is one molecule in a box, at the same cutoff. The PAW datasets are VASP's F_GW_new, O_GW_new, P_h and Sn_d, whose projectors are applied in real space on slabs. Structures were converged on r²SCAN+rVV10's own forces, to 0.03 eV/Å unless a doubt says otherwise, by our optimiser, in which a learned potential only chooses the next point. Each energy is then a single point from a fresh start, with its total moment held at a whole number. Where a closed shell on a slab had orbitals that polarise easily, or a narrow gap, a start with opposed moments was tried too, and a triplet if that won, if the gap was narrow or, in r²SCAN+rVV10, if one atom had filled and empty levels close together. A molecule with a small gap was tried at other total moments. Other methods began from r²SCAN+rVV10's moments, and on a slab kept an open shell's total. The lowest state is given, and that search can miss a lower one. The values in HSE06-D3(BJ), rev-vdW-DF2 and RPBE are such single points on r²SCAN+rVV10's structures, and not those methods' own minima or saddles. RPBE has no dispersion term, so can put a state that dispersion binds, as it does a large adsorbed molecule, far too high. Short launches in RPBE start each run, seed its spins, and print the charges of r²SCAN+rVV10's orbitals, which they then hold still. Their energies and forces, of which VASP can warn, aren't used. HSE06's exact exchange is on VASP's coarser grid (PRECFOCK = Fast), which by an estimate puts about 1% of such cases off by 0.02 to 0.05 eV, or over 10% of a small value.", "search": "Paths were searched with the potential PET-MAD (PET-MAD-S 1.6, learned from r²SCAN without spin), with D3(BJ) added. From 1 choice of reacting atoms it relaxed 110 poses with the bonds half made, tried to climb from 18 of them to saddles, and drove the bonds from 10 other starts, and found 10 paths, repeats included. 3 of the lowest paths were then tried in DFT. The record gives one that runs downhill from the gas if there is one, and otherwise the lowest, preferring those without side reactions. Each saddle has a negative curvature in DFT, and was followed down on both sides. A lower path, or another reaction altogether, may exist. Any barrier between the gas and the path's start wasn't searched for in DFT. Beside those counts, a second search from 28 new starts, with another learned potential, offered DFT one further path. The path that is given came from it. The lowest product was sought from poses of the whole gas, and then by 208 relaxations in another learned potential, with the fragments set down at random sites or as in like cases' products. DFT relaxed 4 of the forms that those searches gave. The times that are listed leave out those searches' runs on the potentials.", "zero_point_terms": "They are harmonic, from the vibrations of 13 atoms at and around the reacting bonds, with all the others held. DFT's are from central differences of 0.03 Å, which soften the turning of an X–H, so that a free H₂'s or HF's reads up to about 200i cm⁻¹. "}, "known_errors": ["This sort of step hasn't been checked against measurements. Where 17 saddles from the same search were set against experiments, mostly for small molecules on silicon and metals, r²SCAN+rVV10's energy from the gas was off by 0.38 eV on average (70% of their mean size), and too low in 16. These checks, and any counts of repeated searches, are from calculations in our DFT code, another code. The quickest 26 of 28 steps that were searched afresh in both codes had the same sort of outcome, though in one a search found only a part of the path. Their r²SCAN+rVV10 barriers and other energies differed by a mean 0.018 eV (under 2%), and by at most 0.05 eV but for two reaction energies (0.13 and 0.28 eV), whose searches probably found different products. The other 2 weren't compared.", "In a random 44 steps with a whole barrier, a harder search from another seed moved that by a mean 0.04 eV (3%), and lowered no highest saddle by over 0.05 eV, but in two it found only a barrier 0.3 or 0.5 eV (5 or 48%) higher. Of eight with a partial or stray path, it lowered one by 1.05 eV (75% of those barriers' mean). Of 11 with no barrier, it gave a saddle in one. ", "Energies are electronic ones, extrapolated to no smearing, with no zero-point, thermal or entropy terms and no spin–orbit coupling. They hold for this slab and coverage, and the slab's size wasn't varied for this case.", "The usual search tries only some starts, at nearby pairs of sites, so for a dissociation it can miss a much easier route, such as an attack from another side or by a farther atom."], "doubts": ["Binding on this face changes with the number of layers. On the bare slab, split water is bound about 0.1 eV (6%) more weakly than with five or six."], "reacting_bonds": {"mechanism_searched": "One P–F bond parts. The halves were drawn towards open atoms of the surface, but are free to end anywhere, or to part further.", "site_and_mechanism": "with F drawn to Sn and P to O", "bonds_to_break": ["F146–P145"], "pairs_that_the_search_drew_together": ["Sn115–F146", "O139–P145"]}, "outcome": "One saddle was found on the path.", "values": [{"quantity": "barrier"}, {"quantity": "saddle's energy from the gas", "definition": "The energy of the saddle less that of the reactants apart. It's negative where the saddle lies below the gas's level.", "eV": {"r²SCAN+rVV10": -0.45, "HSE06-D3(BJ)": -0.3, "rev-vdW-DF2": -0.32, "RPBE": 0.48}, "agreement": "The slab's 3 methods with dispersion agree on the sign, and span 0.15 eV, or 33% of r²SCAN+rVV10's value. RPBE, without dispersion, has the opposite sign to r²SCAN+rVV10.", "zero_point_term_to_add_eV": {"r²SCAN+rVV10": 0.0}}, {"quantity": "reverse barrier"}, {"quantity": "largest rise"}, {"quantity": "adsorption energy"}, {"quantity": "reaction energy", "definition": "The energy of the path's end less that of the reactants apart. It's negative where the step releases energy. The product is the minimum in which this path ends, and may not be the lowest.", "eV": {"r²SCAN+rVV10": -2.06, "HSE06-D3(BJ)": -1.98, "rev-vdW-DF2": -1.68, "RPBE": -0.78}, "agreement": "The slab's 3 methods with dispersion agree on the sign, and span 0.38 eV, or 18% of r²SCAN+rVV10's value. RPBE, without dispersion, has the same sign as r²SCAN+rVV10.", "zero_point_term_to_add_eV": {"r²SCAN+rVV10": 0.02}}], "notes": ["A separate search over sites and conformers found no product of this equation alone that lies more than 0.05 eV below this path's."], "states": {"about": "All of these are r²SCAN+rVV10's, unless a key names another method. An atom's number is its place in the cell, and a bonded neighbour is any atom within about 1.3 times the sum of the covalent radii, which at a saddle can be a mere contact. Energies count from the surface before the step, with any arriving gas far away. An imaginary wavenumber is from DFT's curvature along a direction that the optimiser's model gave, so its size is roughly a lower limit. A slab's gap and edges are those of the whole thin slab at its k-points, surface states and underside included, so they aren't the material's own. Where a molecule has no bound empty level, its LUMO is a state of its box. The dipole is the whole cell's, and is positive where its positive end is on top. Bader's charges are from VASP's smooth valence density, in basins that critic2 found, and in tests lay up to 0.23 e from those of our DFT code (about 6% of Si's, and 10% of H's). ", "in_order": [{"state": "the surface before the step", "is": "a minimum", "bonded_neighbours_Å": {"Sn115": "O103 1.99, O133 2.05, O138 2.05, O127 2.05, O132 2.05", "O139": "Sn126 1.98, Sn121 1.98"}, "bader_charges_e": {"Sn115": 2.49, "O139": -1.2}, "gap_eV": {"r²SCAN+rVV10": 1.39, "HSE06-D3(BJ)": 2.37}, "band_edges_from_the_vacuum_eV": {"r²SCAN+rVV10": {"highest_filled": -7.83, "lowest_empty": -6.43}, "HSE06-D3(BJ)": {"highest_filled": -8.66, "lowest_empty": -6.29}}, "dipole_e_Å": -0.04}, {"state": "the arriving gas", "is": "a molecule of PF₃", "lengths_Å": {"F146–P145": 1.57}, "bonded_neighbours_Å": {"P145": "F146 1.57, F147 1.57, F148 1.57", "F146": "P145 1.57"}, "bader_charges_e": {"P145": 2.4, "F146": -0.8}, "homo_lumo_gap_eV": {"r²SCAN+rVV10": 7.1, "HSE06-D3(BJ)": 8.04}}, {"state": "the path's start", "is": "a minimum", "lengths_Å": {"F146–P145": 1.69, "Sn115–F146": 2.3, "O139–P145": 2.46}, "bonded_neighbours_Å": {"Sn115": "O103 2.02, O138 2.05, O133 2.05, O127 2.06, O132 2.06, F146 2.30", "O139": "Sn121 2.01, Sn126 2.01", "P145": "F147 1.56, F148 1.58, F146 1.69", "F146": "P145 1.69, Sn115 2.30"}, "bader_charges_e": {"Sn115": 2.56, "O139": -1.22, "P145": 2.38, "F146": -0.81, "sum over the atoms from the gas": -0.02}, "gap_eV": {"r²SCAN+rVV10": 1.45, "HSE06-D3(BJ)": 2.39}, "dipole_e_Å": 0.1}, {"state": "the saddle", "is": "a saddle", "energy_eV": -0.45, "lengths_Å": {"F146–P145": 2.16, "Sn115–F146": 2.03, "O139–P145": 1.85}, "bonded_neighbours_Å": {"Sn115": "F146 2.03, O103 2.07, O127 2.07, O132 2.07, O138 2.08, O133 2.08", "O139": "P145 1.85, Sn121 2.10, Sn126 2.11", "P145": "F147 1.57, F148 1.60, F146 2.16, O139 1.85", "F146": "Sn115 2.03, P145 2.16"}, "bader_charges_e": {"Sn115": 2.6, "O139": -1.3, "P145": 2.3, "F146": -0.73, "sum over the atoms from the gas": 0.01}, "gap_eV": {"r²SCAN+rVV10": 1.25, "HSE06-D3(BJ)": 1.94}, "dipole_e_Å": -0.08}, {"state": "the path's end", "is": "a minimum", "energy_eV": -2.06, "lengths_Å": {"F146–P145": 4.38, "Sn115–F146": 1.93, "O139–P145": 1.59}, "bonded_neighbours_Å": {"Sn115": "F146 1.93, O132 2.07, O127 2.07, O138 2.10, O133 2.10, O103 2.11", "O139": "P145 1.59, Sn121 2.22, Sn126 2.23", "P145": "F148 1.56, F147 1.70, O139 1.59", "F146": "Sn115 1.93"}, "bader_charges_e": {"Sn115": 2.6, "O139": -1.44, "P145": 2.36, "F146": -0.73, "sum over the atoms from the gas": 0.03}, "gap_eV": {"r²SCAN+rVV10": 1.43, "HSE06-D3(BJ)": 2.42}, "dipole_e_Å": -0.01, "other_bonds_since_the_reactants": "Sn118–F147 formed"}]}, "structures": {"about": "Positions in Å of the reacting groups and the atoms that hold them, with the vacuum along +z. The minima and saddles are r²SCAN+rVV10's. The slab is periodic in its plane, so two bonded atoms may be printed a cell apart.", "the saddle": "O103 9.77 2.76 15.41; Sn115 9.82 2.70 17.47; Sn118 13.65 -2.77 17.33; Sn121 13.07 0.95 17.61; Sn126 10.34 -0.95 17.65; O127 10.41 4.67 17.65; O132 7.76 2.82 17.65; O133 11.89 2.63 17.38; O138 9.17 0.73 17.39; O139 11.60 0.19 18.90; P145 11.41 0.95 20.57; F146 10.13 2.27 19.43; F147 10.52 -0.30 20.91; F148 10.63 1.83 21.66", "the path's end": "O103 9.78 2.75 15.44; Sn115 9.77 2.77 17.55; Sn118 13.62 -2.74 17.38; Sn121 13.09 0.99 17.53; Sn126 10.30 -0.97 17.58; O127 10.41 4.73 17.52; O132 7.70 2.84 17.52; O133 11.86 2.62 17.51; O138 9.19 0.75 17.52; O139 11.84 -0.15 18.97; P145 12.49 -0.75 20.29; F146 9.86 2.66 19.47; F147 13.25 -2.12 19.64; F148 11.27 -1.56 20.84"}, "run_times": ["search for the step's paths with the learned potential PET-MAD and D3(BJ) (148 atoms): 2,609 s on 16 vCPUs (AMD EPYC).", "starts for a second search with the learned potential PET-MAD and D3(BJ) (148 atoms): 836 s on 8 vCPUs (AMD EPYC).", "searches for saddles and their ends with a learned potential, and not DFT (148 atoms): 23 s on one shared H100.", "single points on a second search's paths with the learned potential PET-MAD and D3(BJ) (148 atoms): 93 s on 4 vCPUs (AMD EPYC).", "r²SCAN+rVV10 relaxation in VASP, with the learned potential PET-MAD choosing the steps, 8 runs (144 to 148 atoms): 513 to 984 s each on 32 vCPUs (AMD EPYC, Intel Xeon).", "r²SCAN+rVV10 single point in VASP, after a rough start in RPBE, 11 runs (144 to 148 atoms): 385 to 780 s each on 32 vCPUs (AMD EPYC, Intel Xeon).", "r²SCAN+rVV10 relaxation of a molecule in VASP, with the learned potential PET-MAD choosing the steps (4 atoms): 199 s on 8 vCPUs (Intel Xeon).", "r²SCAN+rVV10 single point of a molecule in VASP, after a rough start in RPBE (4 atoms): 167 s on 8 vCPUs (AMD EPYC).", "r²SCAN+rVV10 search for saddles and their ends in VASP, with the learned potential PET-MAD choosing the steps (148 atoms): 11,018 s on 32 vCPUs (AMD EPYC).", "rev-vdW-DF2 single point of a molecule in VASP, after a rough start in RPBE (4 atoms): 34 s on 8 vCPUs (AMD EPYC).", "RPBE single point of a molecule in VASP, after a rough start in RPBE (4 atoms): 20 s on 8 vCPUs (AMD EPYC).", "HSE06-D3(BJ) single point of a molecule in VASP, after a rough start in RPBE (4 atoms): 28 s on 8 vCPUs (AMD EPYC).", "rev-vdW-DF2 single point in VASP, after a rough start in RPBE, 4 runs (144 to 148 atoms): 1,046 to 2,082 s each on 16 vCPUs (AMD EPYC, Intel Xeon).", "RPBE single point in VASP, after a rough start in RPBE, 4 runs (144 to 148 atoms): 851 to 1,216 s each on 16 vCPUs (AMD EPYC, Intel Xeon).", "HSE06-D3(BJ) single point in VASP, after a rough start in RPBE, 4 runs (144 to 148 atoms): 1,256 to 2,165 s each on 32 vCPUs (AMD EPYC, Intel Xeon).", "r²SCAN+rVV10 force constants by finite differences in VASP, 4 runs (144 to 148 atoms): 8,261 to 23,404 s each on 32 vCPUs (AMD EPYC, Intel Xeon).", "r²SCAN+rVV10 force constants by finite differences in VASP (4 atoms): 601 s on 8 vCPUs (AMD EPYC)."]}